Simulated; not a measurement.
{"formula": "Ag8SiS6", "space_group": "Pna2_1", "property": "relaxed structure and ground state", "method": {"name": "r²SCAN+D4", "program": "dft", "in_general": "The crystal is relaxed with density functional theory in a plane-wave PAW code, using r²SCAN+D4, with spin. That is r²SCAN, a meta-GGA functional, with the D4 correction for dispersion forces. DFT starts from a learned potential's guess (PET-MAD or PET-OMat) where that lies near the starting structure, and from the starting structure too where the guess goes far. A few collinear magnetic orders are tried wherever a moment survives, and the relaxation keeps the starting symmetry unless such an order lowers it. All this is at 0 K, for perfectly ordered crystals, without zero-point energy, spin–orbit coupling or a Hubbard U. D4 adds an attraction between pairs of atoms, whose strength goes by their elements, their numbers of neighbours and their estimated charges, and a term for triples. For many elements the pairs' strength can change abruptly with the number of neighbours, which put steps of up to 40 meV per atom in the energies of their measured crystals as we scaled the cells. Such steps turned up with Be, Na, Mg, K, Ca, Cr, Mn, Fe, Co, Ni, Rb, Sr, Tc, Ru, Pd, In, Sn, Cs, Ba, Eu, Re, Os, Tl and Pb, though seldom with some of them. Smaller ones, of up to about 7 meV per atom, also turned up with some of the other elements, most often Mo and W."}, "values": {"volume_Å3_per_atom": 19.41, "density_g_per_cm3": 6.18, "formation_energy_eV_per_atom": -0.301, "band_gap_eV": 1.07, "least_direct_gap_eV": 1.07, "magnetic_order": "none"}, "structure": {"cell": {"a": 15, "b": 7.398, "c": 10.493}, "sites": [["Ag", "4a", 0.012, 0.0145, 0], ["Ag", "4a", 0.0602, 0.231, 0.2269], ["Ag", "4a", 0.0682, 0.5754, 0.9036], ["Ag", "4a", 0.089, 0.6013, 0.5862], ["Ag", "4a", 0.1341, 0.2654, 0.7584], ["Ag", "4a", 0.2218, 1.0036, 0.9683], ["Ag", "4a", 0.2304, 0.8757, 0.5731], ["Ag", "4a", 0.241, 0.6338, 0.7905], ["Si", "4a", 0.1233, 0.7295, 0.2382], ["S", "4a", 0.0066, 0.7256, 0.1223], ["S", "4a", 0.1143, 0.834, 0.7558], ["S", "4a", 0.1221, 0.499, 0.3606], ["S", "4a", 0.1183, 0.2728, -0.0042], ["S", "4a", 0.1283, 0.9629, 0.3594], ["S", "4a", 0.2356, 0.728, 0.1151]], "relaxed_in": "r²SCAN+D4", "starting_structure": "a measured one from the Crystallography Open Database", "before_relaxation": {"space_group": "Pna2_1", "cell": {"a": 15.024, "b": 7.428, "c": 10.533}, "sites": [["Ag", "4a", 0.0158, 0.0078, 0], ["Ag", "4a", 0.0637, 0.2269, 0.2363], ["Ag", "4a", 0.0714, 0.5629, 0.9174], ["Ag", "4a", 0.0784, 0.5937, 0.5898], ["Ag", "4a", 0.1269, 0.2193, 0.7771], ["Ag", "4a", 0.2237, 0.9933, 0.9751], ["Ag", "4a", 0.2279, 0.8862, 0.5801], ["Ag", "4a", 0.2399, 0.6138, 0.7905], ["Si", "4a", 0.1235, 0.7294, 0.2498], ["S", "4a", 0.01, 0.7291, 0.1302], ["S", "4a", 0.114, 0.811, 0.7609], ["S", "4a", 0.1222, 0.4943, 0.3654], ["S", "4a", 0.1227, 0.2663, 0.0009], ["S", "4a", 0.1277, 0.9569, 0.3667], ["S", "4a", 0.2358, 0.7335, 0.1281]]}}, "measured": ["Measured at an unlisted temperature: a = 15.024 Å, b = 7.428 Å and c = 10.533 Å (Zeitschrift für Naturforschung B 32, 373, 1977; COD 7209375). The relaxed volume is 0.9% smaller. In the measured cell, the relaxed fractional coordinates put the farthest atom 0.38 Å from its measured place. One Ag atom's 2 nearest Ag in the measured crystal lie at a mean of 3.07 Å, and in the relaxed one the same atoms lie at a mean of 2.92 Å. Either the calculation or the measurement may be at fault, since published coordinates are often much less sure than the cell."], "notes_on_the_results": {"notes": ["Relaxed Ag₈SiS₆: space group Pna2_1, 60 atoms in the primitive cell, 19.41 Å³ per atom, 6.18 g/cm³", "Neighbours: Ag1 has 4 S (2 at 2.49, 1 at 2.57 and 1 at 3.27 Å) and 2 Ag at 2.96 and 3.17 Å [AgS₄, with angles of 88 to 133°; 1 more S at 3.47 Å]. Ag2 has 4 S (2 at 2.60, 1 at 2.63 and 1 at 2.68 Å) and 4 Ag at 2.95 to 3.14 Å [AgS₄ tetrahedron, angles 99 to 117°]. Ag3 has 4 S at 2.55 to 2.94 Å and 3 Ag (1 at 2.88, 1 at 2.93 and 1 at 3.03 Å) [AgS₄, with angles of 83 to 144°]. Ag4 has 3 S (1 at 2.50, 1 at 2.53 and 1 at 2.84 Å) and 5 Ag at 2.94 to 3.18 Å [1 more S at 3.38 Å]. Ag5 and Ag6 have 4 S (3 at 2.48 to 2.60 and 1 at 3.02 to 3.21 Å) and 4 Ag at 2.93 to 3.21 Å. Ag7 has 4 S at 2.53 to 2.79 Å and 3 Ag (1 at 2.90, 1 at 2.94 and 1 at 3.05 Å) [AgS₄, with angles of 91 to 143°]. Ag8 has 2 S at 2.44 Å (170° apart) and 5 Ag at 2.88 to 3.18 Å. Si has 4 S (1 at 2.12, 2 at 2.13 and 1 at 2.15 Å) [SiS₄ tetrahedron]. S1 and S5 have 1 Si at 2.13 to 2.15 Å and 4 Ag at 2.44 to 2.84 Å. S2 has 8 Ag (5 at 2.44 to 2.68 and 3 at 3.02 to 3.27 Å). S3 has 1 Si at 2.13 Å and 4 Ag (1 at 2.53, 2 at 2.60 and 1 at 2.94 Å). S4 has 6 Ag at 2.49 to 2.60 Å. S6 has 1 Si at 2.12 Å and 3 Ag (1 at 2.48, 1 at 2.56 and 1 at 2.69 Å). The shortest Ag–Si distance is 3.65 Å.", "DFT ends in this structure both from the starting structure and from a learned potential's guess.", "Formation energy: −0.301 eV per atom, from fcc Ag (space group Fm-3m), Si (space group Fd-3m) and orthorhombic S₈ (space group Fddd).", "Magnetism: no moments survive from a start with parallel spins.", "Band gap (r²SCAN+D4): 1.07 eV, direct, at Γ."]}, "run_times": {"this_calculation": ["The learned potential PET-MAD, first guess at the structure, which DFT may not use (60 atoms): 17 s on 4 vCPUs (Intel Xeon).", "r²SCAN+D4 single point, 3 runs (60 atoms): from 55 s (36 k-points) to 68 s (12 k-points, spin-polarised) on 16 vCPUs (AMD EPYC), summing to 3.2 min.", "r²SCAN+D4 relaxation, 2 runs (60 atoms): 40 s (8 k-points, 8 steps) and 58 s (12 k-points, 7 steps) on 16 vCPUs (AMD EPYC).", "r²SCAN+D4 single point with band energies, 2 runs (60 atoms, 12 k-points): 35 s (bands at 4 k-points) and 77 s (bands at 28 k-points) on 16 vCPUs.", "Together these used 1.8 vCPU-hours."]}}